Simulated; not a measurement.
{"formula": "DyAl3Cl12", "space_group": "P3_112", "property": "electric field gradients and quadrupole couplings", "method": {"name": "r²SCAN+rVV10", "program": "our DFT code", "known_error": "In our tests on 74 crystals, 83 quadrupole couplings of various elements lay typically 10% from the measured ones, and within 25% four times in five, though small ones can be far off."}, "notes": ["The gradients are for atoms at rest. Vzz is the tensor's principal value of largest size. A coupling is the size of eQVzz/h, for the isotope's tabulated quadrupole moment Q (Stone, IAEA, INDC(NDS)-0833, 2021). A site's number counts its element's sites in the structure's order.", "Any hyperfine field from the 4f moments of Dy is left out.", "The remaining notes are on the crystal's structure and ground state.", "Dy is calculated as trivalent, with its 4f electrons held in the core, so their moment and levels are left out. Its PAW file is pslibrary's, regenerated with an added f projector that was set by agreement with VASP.", "The gap in r²SCAN+rVV10 is usually too narrow, but the 4f levels that are left out, above all Pr's and Tb's, can really lie inside a wide gap, and make the real one narrower still."], "caution": "Some of these results are doubtful; see the notes after them.", "structure": {"cell": {"a": 10.331, "c": 15.305}, "sites": [["Dy", "3a", 0.1689, 0.8311, "1/3"], ["Al", "3b", 0.9286, 0.0714, "5/6"], ["Al", "6c", 0.0305, 0.4434, 0.2653], ["Cl", "6c", 0.0092, 0.1754, 0.5147], ["Cl", "6c", 0.0208, 0.4775, 0.6087], ["Cl", "6c", 0.1589, 0.3401, 0.2846], ["Cl", "6c", 0.1616, 0.5028, 0.8041], ["Cl", "6c", 0.2796, 0.1297, 0.3849], ["Cl", "6c", 0.5007, 0.1808, 0.8753]], "relaxed_in": "r²SCAN+rVV10", "starting_structure": "a measured one from the Crystallography Open Database"}, "values": {"sites": {"Dy": {"Vzz_1e21_V_per_m2": null}, "Al1": {"Vzz_1e21_V_per_m2": -1.13, "asymmetry": 0.63, "isotope": "27Al", "quadrupole_coupling_size_MHz": 4.02, "highest_NQR_line_MHz": 1.13}, "Al2": {"Vzz_1e21_V_per_m2": -2.82, "asymmetry": 0.93, "isotope": "27Al", "quadrupole_coupling_size_MHz": 9.99, "highest_NQR_line_MHz": 2.67}, "Cl1": {"Vzz_1e21_V_per_m2": 9.82, "asymmetry": 0.86, "Vzz_axis": "at 12° to its shortest bond (to Al)", "isotope": "35Cl", "quadrupole_coupling_size_MHz": 19.4, "highest_NQR_line_MHz": 10.8}, "Cl2": {"Vzz_1e21_V_per_m2": -8.94, "asymmetry": 0.89, "Vzz_axis": "at 90° to its shortest bond (to Al)", "isotope": "35Cl", "quadrupole_coupling_size_MHz": 17.7, "highest_NQR_line_MHz": 9.92}, "Cl3": {"Vzz_1e21_V_per_m2": 12.3, "asymmetry": 0.14, "Vzz_axis": "towards a neighbouring Al", "isotope": "35Cl", "quadrupole_coupling_size_MHz": 24.4, "highest_NQR_line_MHz": 12.2}, "Cl4": {"Vzz_1e21_V_per_m2": -8.29, "asymmetry": 0.93, "Vzz_axis": "at 88° to its shortest bond (to Al)", "isotope": "35Cl", "quadrupole_coupling_size_MHz": 16.4, "highest_NQR_line_MHz": 9.28}, "Cl5": {"Vzz_1e21_V_per_m2": 9.41, "asymmetry": 0.87, "Vzz_axis": "towards a neighbouring Al", "isotope": "35Cl", "quadrupole_coupling_size_MHz": 18.6, "highest_NQR_line_MHz": 10.4}, "Cl6": {"Vzz_1e21_V_per_m2": 12.6, "asymmetry": 0.08, "Vzz_axis": "towards a neighbouring Al", "isotope": "35Cl", "quadrupole_coupling_size_MHz": 24.9, "highest_NQR_line_MHz": 12.5}}}, "ground_state": {"method": "r²SCAN+rVV10", "program": "our DFT code", "energy_above_hull_meV_per_atom": 39, "magnetic_order_without_4f_moments": "none"}, "notes_on_the_results": {"notes": ["In 10²¹ V/m², Vzz comes out as +8.02 (asymmetry 0.52) at Dy. That isn't given as a value, since the 4f electrons are frozen as a round shell, which leaves out their own gradient.", "By Löwdin's projections, Cl1's p orbital along the axis of Vzz holds 1.68 electrons, and the two across it 1.85 each on average; Cl3's p orbital along the axis of Vzz holds 1.69 electrons, and the two across it 1.90 each on average; Cl6's p orbital along the axis of Vzz holds 1.69 electrons, and the two across it 1.90 each on average. These counts move charge from anions to cations, so they compare only between sites with like neighbours, and to about 0.03 electron. In our tests such counts followed large changes of a gradient, but not always those of about 10%.", "Where the asymmetry is near 1, Vzz's sign and axis say little.", "The remaining notes are on the crystal's structure and ground state.", "Its volume ends 5% smaller than in the measured structure from which it began. The calculation leaves out thermal and zero-point expansion."]}, "run_times": {"this_property": ["Our DFT code, r²SCAN+rVV10 single point with electric field gradients (48 atoms, 48 k-points): 46 s on 16 vCPUs (AMD EPYC).", "Our DFT code, r²SCAN+rVV10 single point (48 atoms, 48 k-points): 69 s on 16 vCPUs (AMD EPYC).", "Together these used 31 vCPU-minutes."]}}